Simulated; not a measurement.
{"formula": "Ta2RuTe4", "space_group": "P-1", "property": "electric field gradients and quadrupole couplings", "method": {"name": "r²SCAN+rVV10", "program": "dft", "known_error": "In our tests on 74 crystals, 83 quadrupole couplings of various elements lay typically 10% from the measured ones, and within 25% four times in five, though small ones can be far off."}, "notes": ["The gradients are for atoms at rest. Vzz is the tensor's principal value of largest size. A coupling is the size of eQVzz/h, for the isotope's tabulated quadrupole moment Q (Stone, IAEA, INDC(NDS)-0833, 2021). A site's number counts its element's sites in the structure's order.", "Spin–orbit coupling is left out, which can move the gradients at and beside Ta and Te. In our tests it moved some heavy elements' by next to nothing, and Bi's in Bi₂Se₃ by over half."], "caution": "Some of these results are doubtful; see the notes after them.", "values": {"sites": {"Ru": {"Vzz_1e21_V_per_m2": -1.62, "asymmetry": 0.96, "Vzz_axis": "at 40° to its shortest bond (to Te)", "isotope": "101Ru", "quadrupole_coupling_size_MHz": 18.1, "highest_NQR_line_MHz": 4.81}, "Ta1": {"Vzz_1e21_V_per_m2": 9.77, "asymmetry": 0.7, "isotope": "181Ta", "quadrupole_coupling_size_MHz": 749, "highest_NQR_line_MHz": 152}, "Ta2": {"Vzz_1e21_V_per_m2": 10.2, "asymmetry": 0.71, "isotope": "181Ta", "quadrupole_coupling_size_MHz": 781, "highest_NQR_line_MHz": 158}, "Te1": {"Vzz_1e21_V_per_m2": -26.9, "asymmetry": 0.36}, "Te2": {"Vzz_1e21_V_per_m2": 19.7, "asymmetry": 0.47}, "Te3": {"Vzz_1e21_V_per_m2": 24.7, "asymmetry": 0.55}, "Te4": {"Vzz_1e21_V_per_m2": 15.1, "asymmetry": 0.25}}}, "structure": {"cell": {"a": 7.165, "b": 7.159, "c": 7.203, "alpha": 93.76, "beta": 93.81, "gamma": 92.27}, "sites": [["Ru", "2i", 0.0455, 0.4085, 0.251], ["Ta", "2i", 0.0812, 0.77, 0.4555], ["Ta", "2i", 0.2721, 0.4668, 0.5917], ["Te", "2i", 0.1189, 0.2849, 0.8875], ["Te", "2i", 0.2485, 0.1212, 0.3899], ["Te", "2i", 0.2836, 0.7989, 0.8015], ["Te", "2i", 0.3681, 0.6165, 0.2592]], "relaxed_in": "r²SCAN+rVV10", "starting_structure": "a guess, made by putting other elements into another crystal's structure, and relaxing or resizing it with learned potentials"}, "ground_state": {"method": "r²SCAN+rVV10", "program": "dft", "energy_above_hull_meV_per_atom": 11, "magnetic_order": "none"}, "notes_on_the_results": {"notes": ["By Löwdin's projections, Ru's d orbitals hold 7.39 electrons, and dxy + dx²−y² − (dxz + dyz)/2 − dz² is −0.01, with z along the axis of Vzz. These counts move charge from anions to cations, so they compare only between sites with like neighbours, and to about 0.03 electron. A positive imbalance makes Vzz more positive, but uneven p orbitals, which aren't counted, often outweigh it.", "At Ta1, Ta2, Te1, Te2, Te3 and Te4, a coarser mesh of k-points may change the gradient by up to a quarter, or by 0.04 × 10²¹ V/m² where it is small.", "Where the asymmetry is near 1, Vzz's sign and axis say little."]}, "run_times": {"this_property": ["r²SCAN+rVV10 single point with electric field gradients, 2 runs (14 atoms): 29 s (250 k-points) and 49 s (540 k-points) on 16 vCPUs (AMD EPYC).", "r²SCAN+rVV10 single point (14 atoms, 250 k-points): 51 s on 16 vCPUs (AMD EPYC).", "Together these used 34 vCPU-minutes."]}}